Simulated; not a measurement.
{"formula": "Cr5Ge3", "space_group": "I4/mcm", "property": "lattice thermal conductivity", "of": {"temperature_K": 300}, "method": {"name": "the phonons' Boltzmann equation with three-phonon, four-phonon and isotope scattering but none by electrons or spins, and wave-like tunnelling between branches, on forces from r²SCAN", "program": "The DFT code, phono3py 4.13 and FourPhonon 1.3, with our own scripts for the force constants", "known_error": "In our test on six metals, against the lattice's part in published calculations that have the electrons' scattering, three came within 15% and three were about 2 to 4 times too high, and four carbides and nitrides that we checked for their high values were 4 to 9 times too high."}, "notes": ["The conductivity is a mean over directions, for the perfect lattice as it is at 0 K, whether or not that survives to this temperature.", "The force constants were fitted to the forces in 68 randomly displaced supercells, without the long-range forces of Born charges, which need a gap.", "In r²SCAN the crystal has no gap, or one of under 0.1 eV. Heat that electrons carry, which is most of a good metal's, is left out, and so is their scattering of phonons. In our test, InAs, InSb and black phosphorus, whose calculated gaps are under 0.1 eV, came within 13% of their measured conductivities. Cu, TiC and θ-TaN came within 15% of the lattice's part in published calculations that have that scattering, but W was 4 times as high. Al was about 2 to 3.5 times as high as published even without it. TiN, HfN, TaC and NbC, which were checked for their high values, were 4 to 9 times as high as published lattice parts.", "The strongest bonds set the cubic forces' share, which says little of a loosely held atom.", "The carriers' medians are weighted by the heat that each mode carries, and that of the free path needn't be the product of the other two. These medians follow whichever modes still carry the heat, so more scattering can raise them.", "Branches are counted from the lowest at each wavevector.", "The phonons' mesh has 450 wavevectors, and a listed mode's share of the heat is that of all its equivalent wavevectors together. The modes nearest Γ also stand for the longer waves that the mesh misses, so their shares, and those of the lowest frequencies, depend on the mesh.", "Tunnelling between branches is in the conductivity, and is left out of the shares of the heat and of the medians.", "The grains' walls are taken to scatter every phonon. The values by axis within one grain have the bulk crystal's tunnelling.", "An element's sites are numbered in the order in which the structure lists them.", "The heat capacity and the diffusivity too are the vibrations' alone.", "The supercells' electrons are smeared by 0.2 eV, which weakens any anomaly that comes from the Fermi surface.", "Wavevectors q are in the reciprocal axes of the conventional cell.", "The remaining notes are on the crystal's structure and ground state.", "r²SCAN can give a metal moments that are too large, or that the real one lacks, and can choose the wrong order.", "r²SCAN's large moments on Cr made several metals' volumes over 5% too large in our tests."], "caution": "Some of these results are doubtful; see the notes after them.", "values": {"conductivity_W_per_m_K": 2.7, "conductivity_by_axis_W_per_m_K": {"a": 3.0, "b": 3.0, "c": 2.0}, "isotopically_pure_conductivity_W_per_m_K": 2.7, "conductivity_in_100_nm_grains_W_per_m_K": 2.3, "conductivity_by_axis_within_one_100_nm_grain_W_per_m_K": {"a": 2.6, "b": 2.6, "c": 1.9}, "frequency_below_which_heat_is_carried_in_100_nm_grains_cm-1": {"50%": 86, "90%": 198}, "percent_of_heat_by_the_lowest_three_branches_in_100_nm_grains": 49, "lattice_thermal_diffusivity_mm2_per_s": 1.0, "isochoric_heat_capacity_MJ_per_m3_K": 2.66, "heat_carriers": {"median_free_path_nm": 6.9, "median_speed_km_per_s": 2.3, "median_lifetime_ps": 3.0, "percent_of_heat_capacity_that_carries_half_the_heat": 1.8}, "frequency_below_which_heat_is_carried_cm-1": {"50%": 73, "90%": 189}, "percent_of_heat_by_frequency_cm-1": {"0 to 25": 8, "25 to 50": 28, "50 to 75": 17, "75 to 100": 9, "100 to 125": 8, "125 to 150": 11, "150 to 175": 8, "175 to 200": 4, "200 to 225": 3, "225 to 250": 4, "over 250": 2}, "percent_of_heat_by_branch": {"1": 15, "2": 18, "3": 23, "4": 2, "5": 2, "6": 1, "7 to 48": 40}, "modes_that_carry_the_most_heat": [{"branch": 3, "at": "q = (1/5, 0, 0)", "equivalent_wavevectors": 4, "frequency_cm-1": 34, "speed_km_per_s": 5.0, "lifetime_ps": 17, "percent_of_heat": 5.5}, {"branch": 3, "at": "q = (1/5, 0, 1/9)", "equivalent_wavevectors": 8, "frequency_cm-1": 46, "speed_km_per_s": 4.4, "lifetime_ps": 6.8, "percent_of_heat": 3.2}, {"branch": 3, "at": "q = (1/5, 1/5, 0)", "equivalent_wavevectors": 4, "frequency_cm-1": 48, "speed_km_per_s": 4.9, "lifetime_ps": 10, "percent_of_heat": 2.9}, {"branch": 2, "at": "q = (1/5, 0, 0)", "equivalent_wavevectors": 4, "frequency_cm-1": 20, "speed_km_per_s": 2.8, "lifetime_ps": 27, "percent_of_heat": 2.8}, {"branch": 3, "at": "q = (1/5, 1/5, 1/9)", "equivalent_wavevectors": 8, "frequency_cm-1": 56, "speed_km_per_s": 4.4, "lifetime_ps": 6.0, "percent_of_heat": 2.4}, {"branch": 1, "at": "q = (1/5, 0, 0)", "equivalent_wavevectors": 4, "frequency_cm-1": 17, "speed_km_per_s": 2.5, "lifetime_ps": 25, "percent_of_heat": 2.0}, {"branch": 1, "at": "q = (1/5, 0, 1/9)", "equivalent_wavevectors": 8, "frequency_cm-1": 27, "speed_km_per_s": 2.6, "lifetime_ps": 12, "percent_of_heat": 2.0}, {"branch": 3, "at": "q = (2/5, 1/5, 0)", "equivalent_wavevectors": 8, "frequency_cm-1": 76, "speed_km_per_s": 4.6, "lifetime_ps": 4.9, "percent_of_heat": 1.9}], "heat_capacity_weighted_anharmonic_linewidth_percent_of_frequency": 2.6, "cubic_forces_at_classical_thermal_displacements_percent_of_harmonic": 20, "four_phonon_percent_of_heat_carrying_phonons_scattering": 10, "tunnelling_percent_of_conductivity": 20}, "structure": {"cell": {"a": 9.737, "c": 4.964}, "sites": [["Cr", "4b", 0, 0.5, 0.25], ["Cr", "16k", 0.0761, 0.2319, 0], ["Ge", "4a", 0, 0, 0.25], ["Ge", "8h", 0.1668, 0.6668, 0]], "relaxed_in": "r²SCAN", "starting_structure": "a calculated one from the Materials Project"}, "ground_state": {"method": "r²SCAN", "program": "dft", "energy_above_hull_meV_per_atom": 0, "magnetic_order": "antiferromagnetic"}, "notes_on_the_results": {"notes": ["The forces are those of the antiferromagnetic state that was calculated, at 0 K. Its spins then have less symmetry than the crystal, so the fit averages the force constants over their domains, and misses the harmonic forces by 8.7%. Heat that the spins carry is left out, and so is their scattering of phonons. That scattering would lower the lattice's part, above all where the spins are disordered.", "The conductivity would be 10% higher without four-phonon scattering, and 1% lower in the relaxation-time approximation.", "Our own correction for the longest sound waves, which phono3py's mesh samples poorly, gives 9% of the conductivity.", "Tunnelling isn't calculated again for the mean values without four-phonon scattering, with one isotope of each element and in grains, but is held at 0.54 W/(m K).", "By the fitted force constants, the lowest optical mode at Γ is 95 cm⁻¹, moving the atoms mostly along c, with 50% of its kinetic energy on Ge (34% on Ge2 and 17% on Ge1) and 50% on Cr (49% on Cr2); and the lowest mode of the waves that double the cell, at q = (1/2, 1/2, 0), is 53 cm⁻¹, moving the atoms mostly along c, with 57% of its kinetic energy on Cr (40% on Cr2 and 17% on Cr1) and 43% on Ge (42% on Ge2).", "A separate calculation of its harmonic spectrum, by frozen waves, found no imaginary mode at its own wavevectors.", "The remaining notes are on the crystal's structure and ground state.", "In its magnetic order, a distortion shifts atoms by up to 0.08 Å, which is averaged out in the structure that is given."]}, "run_times": {"this_property": ["Drawing of randomly displaced supercells: 2 s on 4 vCPUs (Intel Xeon).", "r²SCAN single point, 72 runs (spin-polarised): from 80 s (48 atoms, 30 k-points) to 5.2 min (80 atoms, 48 k-points) on 16 vCPUs (AMD EPYC), summing to 3.3 h.", "phono3py and FourPhonon, phonon Boltzmann transport with three-phonon scattering and randomly sampled four-phonon processes, after a fit of force constants to given forces (16 atoms, 450 three-phonon q-points): 4.1 min on 16 vCPUs (Intel Xeon).", "Together these used 53 vCPU-hours."]}}